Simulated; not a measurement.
{"formula": "FeCO3", "space_group": "C2/c", "property": "orbital make-up of the electronic states", "method": {"name": "r²SCAN+U (U = 2.5 eV on Fe), with Löwdin's projections of the states", "program": "our DFT code", "known_error": "In our tests on eleven compounds of Cr to Ni, VASP's U, which acts on other orbitals than our DFT code's, gave the d states 1 to 9 points more of the valence edge, in one made the lowest empty state another band's, and moved the d states' centre up by up to 0.4 eV and the anion's p down by up to 0.6 in the five where those were compared, while another choice of orbitals often changes a share by 10 to 60% of itself."}, "notes": ["Our DFT code projects the states on free atoms' orbitals, made orthogonal by Löwdin's method, and our own script averages over energy, so counts and shares are approximate.", "A shell's centre is the mean energy of the middle 80% of its filled states, over all its element's atoms, and its marks are the means around their 10% and 90% points. Its count includes its share of the bonds, so a formally empty shell has one too.", "What a shell has below the lowest energy that is counted, as in the 2s bands of N, O and F, is left out, so its count can be short.", "Energies are from the valence-band top, and states are counted down to −12 eV. A shell may have gaps between its marks, so its centre is a mean and needn't be a level. Weight in a distant band can pull a mark far out, and the centre too.", "The U lowers the filled states of the shell that it acts on and raises the empty ones, so these figures depend on its size.", "The shares of the highest filled and the lowest empty state are means over any states that are degenerate with them. Those within 0.3 eV can differ, since a flatter band nearby can outweigh that state.", "The rest of the states lies in shells that aren't named, such as most elements' outer s, or in no orbital, as between the atoms. Most metals' empty p shells aren't projected on, so their neighbours' counts and shares take in part of that weight.", "The remaining notes are on the crystal's structure and ground state.", "In our tests on oxides, the gap in r²SCAN with a U missed measured ones by 0.5 eV on average, and was about as often too wide as too narrow.", "r²SCAN+U can choose the wrong magnetic order, or give one to a crystal that really has none.", "With a U, an order of the d orbitals can distort a crystal far more than it really does."], "caution": "The crystal's structure or ground state is in some doubt; see the notes after the results.", "structure": {"cell": {"a": 8.066, "b": 4.749, "c": 5.763, "beta": 117.32}, "sites": [["Fe", "4c", 0.25, 0.25, 0], ["C", "4e", 0, 0.2458, 0.25], ["O", "4e", 0, 0.9754, 0.25], ["O", "8f", 0.1369, 0.3813, 0.2464]], "relaxed_in": "r²SCAN+U (U = 2.5 eV on Fe)", "starting_structure": "a measured one from the Crystallography Open Database"}, "values": {"filled_shells": {"Fe 3d": {"electrons_per_atom": 6.2, "centre_eV": -3.25, "lower_mark_eV": -6.0, "upper_mark_eV": -0.3}, "C 2p": {"electrons_per_atom": 1.4, "centre_eV": -7.86, "lower_mark_eV": -8.6, "upper_mark_eV": -5.5}, "O 2p": {"electrons_per_atom": 4.9, "centre_eV": -5.05, "lower_mark_eV": -9.0, "upper_mark_eV": -2.1}}, "shares_within_0.3_eV_of_the_valence_band_top_percent": {"Fe 3d": 92, "O 2p": 6, "the rest": 1}, "shares_within_0.3_eV_of_the_conduction_band_bottom_percent": {"Fe 3d": 86, "C 2p": 6, "O 2p": 4, "the rest": 4}, "shares_of_the_highest_filled_state_percent": {"Fe 3d": 90, "O 2p": 9, "the rest": 1}, "shares_of_the_lowest_empty_state_percent": {"Fe 3d": 72, "C 2p": 15, "O 2p": 6, "the rest": 7}}, "ground_state": {"method": "r²SCAN+U", "program": "our DFT code", "energy_above_hull_meV_per_atom": 0, "magnetic_order": "antiferromagnetic"}, "notes_on_the_results": {"notes": ["The remaining notes are on the crystal's structure and ground state.", "The crystal's relaxation began in space group R-3c with 10 atoms in the primitive cell, and didn't keep that symmetry.", "The electrons with a U may settle in several states, and this is the lowest that a search found in this cell."]}, "run_times": {"this_property": ["Our DFT code, r²SCAN+U single point with density of states (20 atoms, 120 k-points, 960-point k-mesh for the density of states, spin-polarised): 72 s on 16 vCPUs (AMD EPYC)."]}}